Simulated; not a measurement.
{"material": "amorphous Ga₂₀Ge₁₈S₆₂", "nominal_atomic_percent": {"Ga": 20.0, "Ge": 18.0, "S": 62.0}, "how_its_cells_were_made": "A learned potential (a NEP) cooled 6 melts of about 100 atoms (starting temperature 1200 K) at 0.7 K/ps, under 0.3 GPa, and another, PET-MAD, annealed them. VASP, in r²SCAN+rVV10 without spin, then relaxed each glass's atoms and volume at 0 K. The melts were cooled under a load, which was chosen to bring six trial glasses near their measured densities. So fast a quench leaves more disorder than a real glass has, and the composition may really crystallise or unmix.", "cell": "Number 1 of 6. One cell's values scatter about the glass's.", "atoms_in_the_cell": {"Ga": 20, "Ge": 18, "S": 62}, "structure": {"method": "A learned potential's quench, last relaxed in r²SCAN+rVV10 by our DFT code.", "cubic_cell_side_angstrom": 13.477, "positions_angstrom": {"Ga": [[9.35, 6.9, 4.1], [8.05, 3.08, 7.73], [3.42, 9.11, 5.01], [1.07, 5.74, 7.77], [9.31, 13.23, 1.68], [4.01, 12.77, 5.67], [9.22, 6.92, 0.57], [11.7, 11.37, 10.04], [8.01, 2.17, 10.69], [7.74, 7.34, 6.68], [11.8, 5.65, 1.7], [2.72, 9.11, 11.6], [5.69, 2.79, 5.28], [4.4, 12.53, 10.78], [2.9, 5.71, 10.72], [3.2, 3.69, 2.67], [0.94, 3.34, 10.65], [1.28, 11.55, 4.99], [7.93, 6.04, 10.67], [5.64, 0.63, 2.18]], "Ge": [[5.35, 0.93, 8.22], [11.11, 1.6, 9.32], [9.7, 9.9, 2.15], [5.43, 6.65, 3.29], [1.05, 2.03, 6.94], [11.1, 12.35, 6.34], [11.09, 5.4, 11.76], [12.38, 8.64, 8.03], [5.28, 6.93, 12.79], [12.52, 12.07, 1.89], [10.87, 2.0, 5.74], [1.02, 4.12, 0.07], [6.91, 12.82, 12.78], [0.64, 11.31, 12.45], [6.77, 3.11, 0.69], [13.3, 4.17, 4.32], [10.02, 8.66, 8.89], [4.3, 7.4, 7.67]], "S": [[6.68, 7.79, 11.3], [4.46, 2.38, 1.2], [2.54, 11.32, 10.96], [3.59, 7.82, 3.18], [1.47, 2.68, 3.85], [3.4, 11.26, 4.02], [9.49, 0.36, 5.44], [6.08, 6.13, 7.7], [11.43, 10.46, 0.82], [4.79, 9.33, 6.78], [10.09, 9.95, 10.69], [10.52, 13.02, 8.77], [3.93, 1.01, 9.92], [7.18, 4.05, 9.67], [12.4, 3.7, 0.69], [8.22, 9.27, 7.76], [12.7, 0.79, 6.02], [7.1, 7.74, 4.34], [3.94, 8.56, 13.38], [2.33, 5.29, 1.36], [9.9, 6.5, 9.65], [11.46, 7.14, 13.44], [4.65, 4.65, 4.22], [9.64, 6.22, 6.21], [0.53, 9.13, 12.2], [7.78, 3.43, 5.56], [8.79, 5.13, 12.61], [5.42, 12.3, 0.87], [13.12, 8.44, 5.88], [10.59, 8.72, 3.78], [4.69, 0.99, 4.23], [5.59, 12.46, 7.22], [6.2, 6.08, 1.27], [1.13, 12.1, 0.99], [13.19, 6.87, 9.14], [7.77, 1.49, 2.27], [0.75, 5.49, 11.73], [10.41, 3.15, 7.77], [11.2, 3.34, 4.05], [4.56, 4.98, 12.0], [4.55, 2.69, 7.21], [1.38, 9.52, 6.17], [1.97, 12.99, 6.61], [8.7, 11.6, 3.12], [7.6, 0.99, 8.71], [8.24, 8.9, 0.8], [13.26, 10.58, 8.64], [6.48, 1.56, 12.25], [11.45, 0.52, 1.86], [6.38, 11.63, 10.97], [2.36, 4.21, 9.07], [13.21, 4.31, 6.56], [12.59, 12.64, 11.68], [9.03, 12.56, 13.0], [1.66, 2.28, 12.48], [3.1, 7.75, 9.71], [13.12, 6.18, 3.45], [10.21, 2.2, 11.23], [12.78, 11.36, 4.0], [2.74, 6.41, 6.45], [9.53, 5.46, 2.34], [13.34, 1.82, 9.3]]}}, "density": {"method": "The volume that VASP's r²SCAN+rVV10 gave after the learned potential's quench.", "known_error": "It was about 4% under the measured density in 32 chalcogenide glasses and films.", "g_per_cm3": 3.18}, "thermal_conductivity": {"method": "Calculated by the harmonic theory of Allen and Feldman, in r²SCAN+rVV10 without spin, by our plane-wave PAW DFT code. That relaxed the cell's atoms again at its volume, to 0.003 eV/Å, and found its force constants by perturbation theory, at 420 eV and Γ. They were interpolated to 4×4×4 wavevectors, with the long-ranged forces of the Born charges. A mode's diffusivity sums its couplings to the others by the heat flux, and we gave that sum's delta function a Gaussian's standard deviation of 0.61 meV, which is four spacings of the lower half of the modes. The modes have Bose–Einstein statistics, and the structure is frozen at every temperature. Anharmonicity, the long free paths of sound waves, any electrons' heat and a film's interfaces are left out.", "known_error": "It usually reads low, and it failed its check on changes. For about 35 chalcogenide glasses and films at room temperature, it gave a median of about 0.75 of the measured value, and 0.6 to 1.15 for eight in ten. Most bulk selenides read about 0.7, as did Ge₂Sb₂Te₅, the best-measured film, while one laboratory's films and two Te-rich glasses mostly read high. It followed the changes among bulk Ge–Ga–Se glasses, but among like tellurides it did worse than assuming none. Other temperatures are unchecked, and many such glasses soften or crystallise below 600 K.", "at_300_k_w_per_m_k": 0.287, "along_x_y_and_z_at_300_k_w_per_m_k": [0.304, 0.241, 0.317], "by_temperature_w_per_m_k": {"100 K": 0.22, "150 K": 0.252, "200 K": 0.27, "250 K": 0.281, "300 K": 0.287, "400 K": 0.294, "500 K": 0.298, "600 K": 0.3}}, "dielectric_response": {"method": "Perturbation theory in r²SCAN+rVV10 by our DFT code, on one shifted k-point, with the ions' part from the harmonic modes at Γ. One soft mode can dominate that part in a cell.", "known_error": "These weren't checked against measurements, and defect levels in a quenched cell's gap can inflate them. In 99 chalcogenide cells the electronic constant was a median 6% above that of a method in VASP, and the static one 9%.", "electronic_dielectric_constant": 5.44, "static_dielectric_constant": 10.4, "mean_born_charges_e": {"Ga": 2.58, "Ge": 2.7, "S": -1.62}}, "run_times": ["r²SCAN+rVV10 relaxation, perturbation theory with a field and Allen–Feldman sums in our DFT code (100 atoms): 779 s on 16 vCPUs (AMD EPYC)."]}